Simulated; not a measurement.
{"formula": "Mn7SiO12", "space_group": "I4_1/acd", "property": "the elastic constants, and the bulk, shear and Young's moduli, in a hybrid", "method": {"name": "small strains in a hybrid, starting from the crystal as relaxed in B3LYP", "program": "dft", "run_in": "B3LYP", "as_run": ["The DFT code strained the relaxed crystal in B3LYP. Its stresses aren't corrected for its coarse k-mesh, since we make no such correction for a magnetic insulator."], "in_general": "The crystal is strained slightly along each independent direction, in the hybrid that relaxed it and its own magnetic order. Each cell's atoms are relaxed on a coarse k-mesh, and r²SCAN's change of stress on a fine one corrects for that, except in a magnetic or correlated insulator, or where a strain nearly closes r²SCAN's gap. The moduli are Hill's means at 0 K. The DFT code relaxes the crystal and each strained cell's atoms, and gives the stresses. Our own scripts combine them and fit the constants."}, "notes": ["The DFT code strained the relaxed crystal in B3LYP. Its stresses aren't corrected for its coarse k-mesh, since we make no such correction for a magnetic insulator."], "values": {"bulk_modulus_in_GPa": 180, "shear_modulus_in_GPa": 73, "Young's_modulus_in_GPa": 193}, "structure": {"origin_choice": 2, "cell": {"a": 9.519, "c": 18.797}, "sites": [["Mn", "8b", 0, 0.25, 0.125], ["Mn", "16c", 0, 0, 0], ["Mn", "16e", 0.0352, 0, 0.25], ["Mn", "16f", 0.2321, 0.4821, 0.125], ["Si", "8a", 0, 0.25, 0.375], ["O", "32g", 0.0749, 0.1334, 0.9252], ["O", "32g", 0.1028, 0.0982, 0.6946], ["O", "32g", 0.1457, 0.0718, 0.0561]], "relaxed_in": "B3LYP", "starting_structure": "a measured one from the Crystallography Open Database"}, "notes_on_the_results": {"notes": ["Elastic constants in GPa (atoms relaxed under strains of about 1%, x along a and y in the plane of a and b): C₁₁ = 274, C₁₂ = 123, C₁₃ = 129, C₃₃ = 315, C₄₄ = 77.8, C₆₆ = 53.2.", "A polycrystal, by Hill's mean: bulk modulus 180 GPa, shear modulus 72.9 GPa, Young's modulus 193 GPa, Poisson's ratio 0.32."]}, "run_times": {"this_calculation": ["B3LYP relaxation in a fixed cell for the elastic constants, 5 runs (80 atoms, 4 k-points, spin-polarised): from 2.5 min (6 steps) to 5.9 min (7 steps) on 32 vCPUs, summing to 23 min."]}}